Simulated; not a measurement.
{"formula": "Y6TeSe3S2", "space_group": "C2/m", "property": "band gap", "method": {"name": "HSE06, without phonons or spin–orbit coupling, but for the values that name the coupling", "program": "dft", "known_error": "In our tests HSE06 closed several narrow gaps, of up to 0.3 eV, and an optical one of 0.75 eV. A zero can also be false where the real crystal has a lower symmetry."}, "notes": ["The calculation keeps the crystal's symmetry, so it could miss a gap that needs orbitals or charges to order, or atoms to pair."], "structure": {"cell": {"a": 17.797, "b": 4.056, "c": 8.192, "beta": 103.64}, "sites": [["Y", "4i", 0.1716, 0, 0.5704], ["Y", "4i", 0.1746, 0, 0.1138], ["Y", "4i", 0.4877, 0, 0.7254], ["Te", "2a", 0, 0, 0], ["Se", "2c", 0, 0, 0.5], ["Se", "4i", 0.3384, 0, 0.1645], ["S", "4i", 0.3298, 0, 0.6609]], "relaxed_in": "r²SCAN", "starting_structure": "a calculated one from the Alexandria database"}, "values": {"band_gap_eV": 0.0, "band_gap_with_spin_orbit_eV": 0.0}, "ground_state": {"method": "r²SCAN", "program": "dft", "energy_above_hull_meV_per_atom": 55, "band_gap_eV": 0.0, "band_gap_with_spin_orbit_eV": 0.0, "magnetic_order": "none"}, "notes_on_the_results": {"notes": ["When HSE06 is made self-consistent with spin–orbit coupling, there is still no gap."]}, "run_times": {"this_property": ["HSE06 single point with band energies (12 atoms, 80 k-points, bands at 12 k-points): 47 s on 16 vCPUs (AMD EPYC).", "r²SCAN+SOC single point with band energies (12 atoms, 96 k-points, with a search for the band edges over many further k-points): 36 s on 16 vCPUs (AMD EPYC).", "HSE06+SOC single point with band energies (12 atoms, 80 k-points, bands at 3 k-points): 3.7 min on 32 vCPUs (AMD EPYC).", "Together these used 2.3 vCPU-hours."]}}